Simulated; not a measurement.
{"formula": "TlCdF3", "space_group": "R3c", "property": "electric field gradients and quadrupole couplings", "method": {"name": "r²SCAN", "program": "dft", "known_error": "In our tests on 74 crystals, 83 quadrupole couplings of various elements lay typically 10% from the measured ones, and within 25% four times in five, though small ones can be far off."}, "notes": ["The gradients are for atoms at rest. Vzz is the tensor's principal value of largest size.", "Spin–orbit coupling is left out, which can move the gradients at and beside Tl. In our tests it moved some heavy elements' by next to nothing, and Bi's in Bi₂Se₃ by over half.", "We haven't compared a gradient at Tl with measurement, so the known error doesn't cover it.", "The remaining notes are on the crystal's structure and ground state.", "Without spin–orbit coupling, the gap in r²SCAN of a halide of Tl or Pb is typically about 10% too narrow.", "With spin–orbit coupling a gap in r²SCAN is usually too narrow, so it needn't be nearer the real one than the gap without."], "values": {"sites": {"Tl": {"Vzz_1e21_V_per_m2": 3.73, "asymmetry": 0.0}, "Cd": {"Vzz_1e21_V_per_m2": 1.13, "asymmetry": 0.0, "Vzz_axis": "along c"}, "F": {"Vzz_1e21_V_per_m2": 7.24, "asymmetry": 0.05}}}, "structure": {"cell": {"a": 6.246, "c": 15.04}, "sites": [["Tl", "6a", 0, 0, 0], ["Cd", "6a", 0, 0, 0.2466], ["F", "18b", 0.1157, 0.338, 0.3269]], "relaxed_in": "r²SCAN", "starting_structure": "a calculated one from the Alexandria database"}, "ground_state": {"method": "r²SCAN", "program": "dft", "energy_above_hull_meV_per_atom": 0, "magnetic_order": "none"}, "run_times": {"this_property": ["r²SCAN single point with electric field gradients (10 atoms, 6×6×6 k-mesh): 14 s on 4 vCPUs (Intel Xeon)."]}}